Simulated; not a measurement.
{"film": "amorphous In–Ga–Zn oxide (In:Ga:Zn = 2:2:1)", "atoms_in_a_cell": {"In": 28, "Ga": 28, "Zn": 14, "O": 98}, "method": "Plane-wave PAW calculations in our DFT code, on periodic amorphous cells of about 72 metal atoms, which a learned potential quenched and r²SCAN relaxed. The other methods are single points there, and the nuclei are at rest. DD-PBE0 has 1/ε∞ of exact exchange, and HISS is a double range-separated hybrid. DD-RSH-CAM has Thomas and Fermi's range here, counting the d shells, which isn't fitted to ε(q) as the published method's is. In the gaps that share is 0.278 and that range 1.28 Å⁻¹, while for ε∞ DD-PBE0's share is 1.11 over r²SCAN's ε∞ of the cell. The structures are from the one k-point (¼, ¼, ¼), and the levels and masses from a 2×2×2 mesh that includes Γ. Permittivities are by perturbation theory, with the field on a shifted 2×2×2 mesh. The middle of the smooth cutoff is at 540 eV, or 510 in the hybrids and 570 in TASK, and the ageing's trials were at 330.", "film's_making": "The film is modelled by 8 cubic, periodic and stoichiometric cells of 168 atoms, with no surface and no hydrogen of their own. A learned potential cooled each from a melt, at 10 K/ps from 1,900 to 700 K, at no pressure. r²SCAN relaxed the cells to zero pressure, though a cube keeps a shear stress of about 1 GPa, and aged them: it put a vacancy (neutral, and +2) or a proton at each O, or a hydride beside each metal atom, relaxed, undid that and relaxed again, and kept any form that was over 0.04 eV lower with no O–O or metal–metal bond. A wider search can still find lower ones. A sputtered or ALD film isn't made so, and its structure may differ.", "definitions": "The gap is from the highest filled level to the lowest empty one. The former is a localised tail state, so it isn't a Tauc gap. An edge's zero is the electrostatic potential within 0.5 Å of the O nuclei, less the free atom's, as a mean. It depends on the PAW datasets, so only changes between films in one method mean anything. Those aren't band offsets, since the zero moves with O's neighbours, as a core level does. The mass is the mean of three at the conduction band's minimum, with no carriers. The ions' part is harmonic and at fixed strain, and one soft mode can raise it greatly, so a film's is its cells' median. A metal atom is bonded to each O within 2.65 Å for In, 2.4 for Ga and 2.5 for Zn. The number of atoms that a state is spread over is the inverse of the sum of their shares' squares. Bragg strength is the mean of the three largest |⟨exp(ik·r)⟩|², and crystal-like atoms are counted by Steinhardt's q₆, each for the more ordered of the cations and the anions. A cell that passed 0.35 or 25% was dropped.", "known_errors": "In one cell of InGaZnO₄, Γ alone gave gaps within 0.05 eV (1.1%) of this mesh's in r²SCAN, TASK, HSE06, PBE0, DD-RSH-CAM and G₀W₀, and finer meshes raised r²SCAN's ε∞ by 0.4%. G₀W₀'s gap there, at Γ, was 21% wider from HSE06 than from r²SCAN. Before any ageing, eight cells of InGaZnO₄ that were three times as large had mean gaps at Γ 11 ± 4% narrower in r²SCAN and 7 ± 2% in HSE06 than eight of this size (with standard errors). So the gap isn't converged in size, probably since a larger cell holds a deeper tail state. In r²SCAN those cells were 1.3 ± 0.8% denser, and their mean bonds 0.1 to 0.2% longer. For ten cells drawn at random across the films, r²SCAN in VASP (at 600 eV, with its own PAW datasets) gave gaps at Γ 1.2 to 2.7% narrower than our DFT code's, and pressures of 0.8 to 1.1 GPa, which our DFT code's stiffnesses turn into 0.8 to 1.2% more volume. With harder datasets, at 750 eV and Γ alone, one of them had −0.6 GPa.", "lab_check": "Against measured films, r²SCAN's densities of InGaZnO₄, In₂O₃ and Ga₂O₃ were 2.3% off and the peaks of six bond lengths 0.9% (root mean squares), within our bars of 5 and 2%. Ten measured gaps, of eight compositions from In:Ga:Zn 1:0:1 to Ga₂O₃, were compared with the nearest of ours. On average HSE06's were 21% too narrow, which misses our bar of 15%, r²SCAN's 56%, TASK's 25% and those of G₀W₀ on r²SCAN 6%, while HISS's were 8% too wide, DD-PBE0's 9% and DD-RSH-CAM's 34%. A measured gap is an extrapolated onset, which leaves out the tail states that set these. HSE06's changes with composition were off by 18% of the measured changes (0.14 eV), within our bar of 50%. With no bar set, for InGaZnO₄ and Ga₂O₃ the root of DD-PBE0's ε∞ was 3 to 5% under the refractive index at 620 to 980 nm, and that ε∞ with the ions' part was 1 and 10% over the static permittivity. The masses and edges weren't checked.", "cell": 1, "structure_in_r²SCAN": {"cube's_side_Å": 12.9176, "positions_Å": ["In 6.063 11.072 3.021", "In 2.362 3.607 1.955", "In 8.892 0.342 7.647", "In 6.315 12.662 9.310", "In 10.745 1.084 12.363", "In 1.644 6.055 3.866", "In 4.079 10.176 8.920", "In 6.429 11.329 6.169", "In 0.665 7.844 9.702", "In 0.797 4.926 7.282", "In 3.190 0.578 7.281", "In 4.015 2.450 11.954", "In 4.391 5.866 0.658", "In 3.506 9.220 4.805", "In 7.508 1.073 2.876", "In 7.008 1.427 12.516", "In 1.100 0.573 0.527", "In 9.122 6.548 0.714", "In 9.502 9.345 5.768", "In 8.027 9.408 8.718", "In 11.362 1.214 2.942", "In 5.222 11.579 12.303", "In 0.263 8.180 5.986", "In 6.936 4.313 2.708", "In 12.596 0.365 9.041", "In 12.198 3.995 1.053", "In 3.101 7.158 7.752", "In 8.156 3.444 5.788", "Ga 1.403 10.621 7.114", "Ga 8.284 5.721 8.277", "Ga 2.013 2.938 9.178", "Ga 9.287 12.106 4.510", "Ga 4.831 6.170 4.232", "Ga 9.179 3.469 0.437", "Ga 6.221 7.942 6.367", "Ga 7.487 9.055 11.620", "Ga 12.645 3.696 4.501", "Ga 12.905 0.435 5.813", "Ga 11.880 3.258 10.340", "Ga 6.671 8.008 1.629", "Ga 1.396 6.822 0.409", "Ga 6.861 4.681 11.372", "Ga 11.815 10.658 4.135", "Ga 8.559 11.559 0.232", "Ga 0.598 10.640 11.576", "Ga 5.952 1.835 7.441", "Ga 2.008 1.207 3.935", "Ga 11.805 11.078 0.920", "Ga 5.468 5.079 7.300", "Ga 2.464 12.763 10.386", "Ga 10.955 2.897 7.310", "Ga 10.673 8.885 11.373", "Ga 3.108 8.494 11.527", "Ga 11.773 6.941 2.742", "Ga 3.736 9.366 1.290", "Ga 10.681 7.858 8.345", "Zn 4.126 0.177 1.770", "Zn 10.614 5.911 5.954", "Zn 5.023 1.821 4.339", "Zn 11.778 6.113 11.977", "Zn 2.255 5.426 10.727", "Zn 9.306 9.399 2.376", "Zn 3.184 3.561 5.697", "Zn 11.129 11.136 7.380", "Zn 1.163 9.245 2.468", "Zn 10.087 4.565 3.376", "Zn 8.119 6.819 4.104", "Zn 8.625 2.864 9.841", "Zn 9.506 11.662 10.190", "Zn 5.342 7.013 10.078", "O 7.628 7.868 0.043", "O 6.677 12.697 11.274", "O 6.052 3.004 11.518", "O 9.445 0.614 3.439", "O 2.394 5.807 1.708", "O 6.791 6.425 7.313", "O 10.485 3.077 9.118", "O 6.518 3.564 7.167", "O 9.287 4.822 7.019", "O 7.424 9.359 6.604", "O 9.931 10.710 1.123", "O 1.559 9.263 10.912", "O 6.577 8.634 10.070", "O 3.969 11.692 10.446", "O 11.738 9.657 5.672", "O 4.450 8.467 6.772", "O 5.057 5.126 2.730", "O 7.751 4.669 9.710", "O 2.939 9.798 2.889", "O 1.399 4.372 5.157", "O 2.458 0.926 11.848", "O 3.743 8.293 9.699", "O 9.108 9.649 10.763", "O 7.470 11.876 4.338", "O 4.201 9.633 12.380", "O 10.996 3.007 3.928", "O 10.668 12.475 8.828", "O 9.677 12.344 11.904", "O 1.927 8.562 0.755", "O 11.846 12.465 4.505", "O 12.257 1.485 7.220", "O 0.816 11.883 10.229", "O 8.197 4.883 12.630", "O 3.199 2.645 3.761", "O 12.429 10.237 2.484", "O 0.030 11.863 7.206", "O 7.665 12.917 1.082", "O 11.943 4.159 6.366", "O 4.524 5.853 8.653", "O 1.648 6.179 8.960", "O 6.238 7.290 4.657", "O 0.254 1.761 4.232", "O 3.356 7.213 4.134", "O 1.616 9.821 5.460", "O 7.337 9.416 2.586", "O 5.727 10.998 8.118", "O 4.504 5.069 5.719", "O 12.150 1.469 10.864", "O 8.960 2.281 11.832", "O 11.581 4.198 11.885", "O 7.536 6.437 2.252", "O 10.692 2.386 1.069", "O 4.874 7.828 1.485", "O 2.293 0.451 2.288", "O 11.818 10.109 12.131", "O 2.885 3.625 10.612", "O 7.111 10.510 12.651", "O 4.771 1.060 8.658", "O 9.911 10.419 3.959", "O 1.205 8.948 7.948", "O 0.474 4.292 2.815", "O 10.159 4.830 1.456", "O 5.488 0.387 3.135", "O 0.660 6.507 11.518", "O 8.127 11.536 8.869", "O 10.173 7.687 2.262", "O 10.062 9.532 7.820", "O 1.903 0.347 5.601", "O 7.612 1.504 8.903", "O 5.614 5.967 11.705", "O 11.614 8.329 9.858", "O 0.317 3.716 9.196", "O 5.095 10.537 4.802", "O 4.424 1.879 6.155", "O 11.886 0.073 1.151", "O 0.840 11.436 0.266", "O 9.524 11.727 6.280", "O 7.693 2.790 1.488", "O 10.341 7.286 12.116", "O 9.507 2.031 6.518", "O 1.646 6.668 6.257", "O 0.341 7.731 3.639", "O 6.882 0.388 6.685", "O 2.895 11.443 7.750", "O 8.366 4.807 4.203", "O 6.824 2.640 4.197", "O 2.445 3.554 7.524", "O 3.069 6.710 12.065", "O 9.373 7.386 5.365", "O 4.731 11.145 1.435", "O 3.906 3.786 0.598", "O 9.000 7.324 8.794", "O 11.496 5.720 4.139", "O 1.900 1.053 8.978", "O 12.559 6.314 1.094", "O 0.894 2.629 0.768", "O 11.811 6.979 7.217", "O 4.932 0.815 0.121"]}, "network_in_r²SCAN": {"percent_of_atoms_by_their_number_of_bonds": {"In": {"4": 4, "5": 43, "6": 54}, "Ga": {"4": 75, "5": 21, "6": 4}, "Zn": {"4": 79, "5": 21}, "O": {"3": 60, "4": 40}}, "bonds'_quartiles_Å": {"In–O": [2.102, 2.153, 2.237], "Ga–O": [1.839, 1.864, 1.92], "Zn–O": [1.928, 1.984, 2.034]}, "percent_of_linked_polyhedra_that_share": {"a corner": 82, "an edge": 18, "a face": 0}, "radius_of_a_cell's_widest_void_to_the_nuclei_Å": 2.6, "Bragg_strength": 0.13, "percent_of_crystal-like_atoms": 0, "mean_Bader_charges_e": {"In": 1.95, "Ga": 1.94, "Zn": 1.32, "O": -1.3}}, "edge_states_in_HSE06": {"highest_filled": {"atoms_that_it_is_spread_over": 6, "percent_on": {"In": 2, "Ga": 2, "Zn": 7, "O": 90}}, "lowest_empty": {"atoms_that_it_is_spread_over": 149, "percent_on": {"In": 27, "Ga": 14, "Zn": 8, "O": 52}}}, "warnings_on_these_values": ["permittivities: soft_polar_mode"], "values": {"gap, in eV": {"r²SCAN": 1.49, "TASK": 2.46, "HSE06": 2.59, "HISS": 3.53, "DD-PBE0": 3.56, "DD-RSH-CAM": 4.32, "G₀W₀ on r²SCAN": 3.02}, "valence edge against a reference at the O atoms, in eV": {"r²SCAN": -10.28, "TASK": -10.78, "HSE06": -11.09, "HISS": -12.13, "DD-PBE0": -11.71, "DD-RSH-CAM": -12.49}, "conduction edge against a reference at the O atoms, in eV": {"r²SCAN": -8.79, "TASK": -8.32, "HSE06": -8.5, "HISS": -8.6, "DD-PBE0": -8.15, "DD-RSH-CAM": -8.17}, "electron's effective mass, in m₀": {"r²SCAN": 0.233, "TASK": 0.289, "HSE06": 0.258}, "optical permittivity ε∞": {"r²SCAN": 4.01, "DD-PBE0": 3.61}, "ions' part of the static permittivity": {"r²SCAN": 8.5}, "density, in g/cm³": {"r²SCAN": 5.89}, "mean In–O bond, in Å": {"r²SCAN": 2.179}, "mean Ga–O bond, in Å": {"r²SCAN": 1.888}, "mean Zn–O bond, in Å": {"r²SCAN": 2.0}, "mean number of bonds of In": {"r²SCAN": 5.5}, "mean number of bonds of Ga": {"r²SCAN": 4.29}, "mean number of bonds of Zn": {"r²SCAN": 4.21}, "mean number of bonds of O": {"r²SCAN": 3.4}}, "run_times": ["single points in r²SCAN, TASK, HSE06, HISS, DD-PBE0, DD-RSH-CAM, with the search for lower states, in our DFT code (168 atoms): 198 s on one H200.", "G₀W₀ on r²SCAN, in our DFT code (168 atoms): 34 s on one H200.", "effective masses by perturbation theory, in r²SCAN, TASK and HSE06, in our DFT code (168 atoms): 30 s on one H200.", "permittivities by perturbation theory, in r²SCAN and then DD-PBE0, in our DFT code (168 atoms): 178 s on one H200."]}